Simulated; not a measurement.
{"formula": "Ba5Ga2Sb", "space_group": "I4/mcm", "property": "orbital make-up of the electronic states", "method": {"name": "r²SCAN, with Löwdin's projections of the states", "program": "our DFT code", "known_error": "In our tests on 61 crystals, our DFT code and VASP agreed within 0.05 eV on a centre and 1 point on a share nine times in ten, but another choice of orbitals often changes a share by 10 to 60% of itself, and typically moves a centre by 0.1 eV, or by 0.3 for an early metal's d and 0.7 for a metal's p."}, "notes": ["Our DFT code projects the states on free atoms' orbitals, made orthogonal by Löwdin's method, and our own script averages over energy, so counts and shares are approximate.", "A shell's centre is the mean energy of the middle 80% of its filled states, over all its element's atoms, and its marks are the means around their 10% and 90% points. Its count includes its share of the bonds, so a formally empty shell has one too.", "Energies are from the Fermi level, and states are counted down to −17 eV. A shell may have gaps between its marks, so its centre is a mean and needn't be a level. Weight in a distant band can pull a mark far out, and the centre too.", "Densities of states are of both spins, and are converged to about 5%, except beside narrow peaks and in dips. Those at the Fermi level are averaged over about 0.1 eV, so beside a steep edge they take in its tail.", "The rest of the states lies in shells that aren't named, such as most elements' outer s, or in no orbital, as between the atoms. Most metals' empty p shells aren't projected on, so their neighbours' counts and shares take in part of that weight.", "The empty d shell of Ba is projected on for the shares, and not for the counts.", "The d shell of Ba is wide enough to take in part of the neighbours' states, so its weight at the Fermi level can be too high.", "These states are calculated without spin–orbit coupling, which would split Ba 5p and Sb 5p."], "caution": "The crystal's structure or ground state is in some doubt; see the notes after the results.", "structure": {"cell": {"a": 8.947, "c": 16.24}, "sites": [["Ba", "4c", 0, 0, 0], ["Ba", "16l", 0.1781, 0.6781, 0.1434], ["Ga", "8h", 0.3983, 0.8983, 0], ["Sb", "4a", 0, 0, 0.25]], "relaxed_in": "r²SCAN", "starting_structure": "a calculated one from the Alexandria database"}, "values": {"filled_shells": {"Ba 5p": {"electrons_per_atom": 6.0, "centre_eV": -14.41, "lower_mark_eV": -14.9, "upper_mark_eV": -14.1}, "Ga 4s": {"electrons_per_atom": 1.5, "centre_eV": -5.58, "lower_mark_eV": -6.7, "upper_mark_eV": -3.8}, "Ga 4p": {"electrons_per_atom": 3.1, "centre_eV": -1.09, "lower_mark_eV": null, "upper_mark_eV": -0.3}, "Sb 5s": {"electrons_per_atom": 1.8, "centre_eV": -8.85, "lower_mark_eV": -8.9, "upper_mark_eV": -8.7}, "Sb 5p": {"electrons_per_atom": 4.9, "centre_eV": -2.12, "lower_mark_eV": -2.6, "upper_mark_eV": -1.3}}, "states_at_the_fermi_level_per_eV_per_atom": 0.45, "mean_states_per_eV_per_atom_in_ranges_from_the_fermi_level": {"−1.5 to 0 eV": 0.73, "−0.3 to 0 eV": 0.5, "0 to 0.3 eV": 0.62, "0 to 1.5 eV": 1.07}, "shares_at_the_fermi_level_percent": {"Ba 5d": 59, "Ga 4p": 28, "Sb 5p": 1, "Ga 4s": 1, "the rest": 11}, "states_at_the_fermi_level_per_eV_per_atom_of_its_element": {"Ba 5d": 0.42, "Ga 4s": 0.018, "Ga 4p": 0.5, "Sb 5s": 0.003, "Sb 5p": 0.049}}, "ground_state": {"method": "r²SCAN", "program": "our DFT code", "energy_above_hull_meV_per_atom": 0, "magnetic_order": "ferromagnetic", "kind_of_order_is_decided_in_this_method": false}, "notes_on_the_results": {"notes": ["Part of Ga 4p lies far down, among the s bands, which pull its lower mark down to −5.3 eV, so that isn't given as a value.", "Within 1.5 eV of the Fermi level the density of states, per eV and atom and averaged over about 0.1 eV, is highest (1.70) at +0.95 eV. Within 1.5 eV of the Fermi level it is lowest (0.26) at the lower end of that range.", "The remaining notes are on the crystal's structure and ground state.", "The magnetic order is undecided, since the lowest states are too close to rank with confidence. DFT often gives a metal weak moments that the real one lacks, so this one's may not be real."]}, "run_times": {"this_property": ["Our DFT code, r²SCAN single point with density of states, 2 runs (16 atoms, 5×5×5 k-mesh, 9×9×9 k-mesh for the density of states, spin-polarised): 1.9 to 2.2 min each on 16 vCPUs (AMD EPYC).", "Of these, the runs added for the analysis of the shells (methods run: r²SCAN) used 36 vCPU-minutes.", "Of these, the runs added for the analysis of the Fermi level (methods run: r²SCAN) used 30 vCPU-minutes.", "A calculation may also rest on runs that weren't added for it."]}}